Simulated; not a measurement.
{"film": "amorphous In–Sb oxide (In:Sb = 5:1)", "defect": "one added H", "series": "Added H atoms in amorphous In–Sb oxide (In:Sb = 5:1), from site to site", "method": "Plane-wave PAW DFT in our DFT code, at the one k-point (¼, ¼, ¼) and at the film's own fixed lattice. r²SCAN found the structures, with the middle of a smooth cutoff at 330 eV in the searches and then at 540 eV. HSE06, DD-PBE0 and HISS are single points at those structures, at 510 eV. DD-PBE0 has 1/ε∞ = 0.25 of exact exchange, by the film's calculated ε∞, and HISS is a double range-separated hybrid. An even number of electrons was relaxed without spin, and then tested for a lower magnetic state in r²SCAN, but in the hybrids only at saddles with a narrow gap. \"HSE06, relaxed\" is no single point, but has each structure converged again in HSE06. At each charge DFT relaxed starting structures about the site, and for a full shell that stayed there a learned potential proposed more. The lowest form at the site was taken, which needn't be the lowest in the cell. Where hops were searched, it then settled, step by step, into any lower minimum that it reaches with its electrons kept, either over less than 0.2 eV or, if that minimum is no hop away, by a way no higher than its lowest hop. Values are for the settled form unless they say otherwise. H was searched throughout one sphere, of radius 3.5 Å about an O, so its forms lie at different places. At +1 it's a hydroxyl. At −1 it was searched as H⁻ on metal, and separately as a hydroxyl beside two electrons that metals trap within 4.2 Å of the H, and a level takes the lower of those in each method unless it says otherwise. That second search mostly began by drawing two metals together as the O between them made way, or by making room for a lone pair on any Sn, Sb or Ge. It had no learned potential, hops or settling, so how fast its form arises is unknown, and charge 0 wasn't started from it. A hop moves an O or H by over 1.5 Å to another site, or changes what an H is bonded to. It keeps any trapped electrons at every minimum and saddle on its way, and in r²SCAN has a barrier back of at least 0.15 eV. Its barrier is r²SCAN's highest saddle over the start, with no zero-point energy or correction for images. Where it has several, those within 0.1 eV of that one were tested too, and some lower ones, as where its prefactor is large. Its rate adds the waiting time over any of them that lengthens the wait by a quarter or more in some method. An untested one may still be the slowest. A rate is along that one way, and counts no time in any minimum but the start. A hop's end may fall further. A single hop may be undone, so these aren't the activation energies of diffusion. Climbing-image nudged elastic bands (NEBs) ran towards the likeliest neighbouring minima. A saddle was sought at each hump, and any that converged was relaxed down both sides, until saddles, or NEBs with no hump, joined the two ends, or a few rounds had run. The lowest hops found are given, with each sort of end in turn. Rates are from harmonic transition-state theory with quantum modes and no thermal expansion, times Skodje and Truhlar's tunnelling factor for a parabolic barrier. A prefactor is one saddle's rate divided by exp(−barrier/kT), so it includes the zero-point energy, which the barrier leaves out. Every method's rate has r²SCAN's prefactor, in which any other mode within 15 cm⁻¹ of zero counts as 15. The modes are the whole cell's, at the lower cutoff. Structures and charges are r²SCAN's. A metal counts as bonded to O and to H within 2.65 and 2.45 Å for In and 2.55 and 2.25 Å for Sb. A bond to O is broken or made if it passes that by 0.15 Å on both sides. Coordinates are in Å from the O, the vacant site, the H or the middle of two H.", "film's_making": "The film is modelled by 6 cubic and periodic cells of 160 atoms, with no surface and no hydrogen of their own. They're fully oxidised (In at +3, Sb at +5), so no cation dopes them, and they have no carriers. A learned potential cooled each from a melt, at 30 K/ps from 1,900 to 700 K, at no pressure. Its cations began mixed at random, and cells so small can't show whether they would separate. 4 more of this film's cells were dropped for an O–O bond. r²SCAN relaxed the cells to zero pressure, though a cube keeps a shear stress, mostly of 1 to 2 GPa, and aged them: it put a vacancy (neutral, and +2) or a proton at each O, or a hydride beside each metal atom, relaxed, undid that and relaxed again, and kept forms that were over 0.04 eV lower with no O–O or metal–metal bond. A wider search can still find lower ones. A sputtered or ALD film isn't made so, and its structure may differ.", "known_errors": "A random sample of defects was repeated, across some tens of amorphous oxides of In or Sn with various other cations. At the same structures, 55 r²SCAN barriers differed in VASP by 0.04 eV (root mean square; 5% of their mean). Against the RPA at the same structures, 227 barriers differed by 14% of their mean in r²SCAN, 8% in HSE06, 7% in DD-PBE0 and 18% in HISS (root mean squares). On average r²SCAN's were 7% lower, and HISS's 7% higher. The following tests are of the same methods in amorphous In–Ga–Zn oxides, and not in this film. At 34 sites r²SCAN's search was repeated with twice the effort and another seed. Of their 50 lowest barriers, 37 stayed within 0.05 eV. The rest moved by a median of 24%, and three several-fold, mostly as the defect began in another form. At the full cutoff and with opposite finite differences, 12 hops' r²SCAN prefactors moved by 0.08 of a decade (root mean square; 20%), but the harmonic approximation itself wasn't tested. Converged again in cells eight times as large, in r²SCAN at the lower cutoff, 61 barriers moved by 0.10 eV (root mean square; 12% of their mean), and most where the defect rearranges the film widely. Nine more had saddles whose filled level lay over r²SCAN's conduction edge or within 0.3 eV of it, and at least four of those ionised. Even with their electrons kept at the defect, the nine fell by 25% on average (17% in HSE06 at those structures), and two by over 75%. ", "lab_check": "Nothing that this method gives for defects in this film has been checked against measurements. Against six measured amorphous oxides with Sn or Mg, HSE06's gaps were on average 31% too narrow, and HISS's and DD-PBE0's 12 and 15% off (root mean squares). What follows is of the same method in oxides of In, Ga and Zn alone. We found no measurement of single hops in a film, or of H⁻'s, so only H⁺'s long-range diffusion was tested. For H⁺ in crystalline In₂O₃, HSE06's diffusivity at 450 °C was 6 times the measured one, within our bar of 30 times, but its activation energy was 44% (0.21 eV) too high, which misses our bar of 25%. In amorphous InGaZnO₄, HSE06's diffusivity (a geometric mean of eight cells) was off from four measured ones by a factor of 12 (from the logarithms' root mean square), within the bar of 30, being about 12 times too low at 100 °C and 19 times too high at 400. Its activation energy was 54% (0.44 eV) over the slope through those four, which misses the bar of 25%, and the other methods' were 46 to 68% over. The search was widened after the first comparison, in which HSE06 had a factor of 14 and 61%. The four are from one study, by way of a later paper's figure, of films rich in H whose ratio we took to be 1:1:1, and don't lie on one line: deuterium's slope up to 200 °C is 0.89 eV, and H's from 300 °C is 1.29. In crystalline ZnO, where we set no bar as measured slopes disagree, HSE06's diffusivity at 300 °C was about 85 times two measured ones, which traps may lower. Models of films' anneals and transistors' drift that were built on like calculations have missed their tests against measurements.", "cell": {"atoms": "In50 Sb10 O100", "side_Å": 12.85, "film's_density_g/cm³": 6.74}, "site": "cell 1, site 154, an O that was chosen at random, apart from its cell's others", "charges": [{"charge": "+1", "start": {"hydrogen_is": "a hydroxyl", "hydrogen": [{"nearest_O_Å": 1.002, "next_O_Å": 1.62, "between_those_O_Å": 2.57, "nearest_O's_metals": "In at 2.16 Å (5 O), In at 2.20 Å (6 O), In at 2.41 Å (7 O)", "Bader_charge_e": 0.63}]}, "search": "20 relaxations at neighbouring places, 31 NEBs and 30 saddles", "hops": [{"hop": "the proton moves to another O", "saddles_on_the_way": 2, "H_moves_Å": [2.48], "film's_change": {"furthest_move": "O by 0.73 Å", "move_over_0.5_Å": "3 O", "bonds_broken": "2 In–O", "bonds_made": "2 In–O"}, "saddle": {"its_unstable_mode_moves_most": "H", "hydrogen": [{"nearest_O_Å": 0.968, "next_O_Å": 2.3, "between_those_O_Å": 2.81, "nearest_O's_metals": "Sb at 2.03 Å (6 O), In at 2.25 Å (6 O)", "Bader_charge_e": 0.58}], "atoms_within_3.5_Å_of_the_moving_H_xyz": "H 0.00 0.00 0.00; O 0.92 -0.09 -0.27; O -0.80 -1.96 0.90; Sb 0.63 -0.84 -2.13; O -1.26 -0.94 -1.84; O -1.20 2.07 -0.42; In -1.26 -0.40 2.23; O -0.05 1.29 2.25; In 2.03 0.81 1.46; O -2.77 -0.01 0.75; O 0.51 0.95 -2.91; In -2.59 -1.83 -0.35; O 1.30 2.88 0.72; Sb -0.65 2.96 1.24; O 2.03 -0.88 2.61", "imaginary_wavenumber_cm⁻¹": 477}, "end": {"hydrogen_is": "a hydroxyl", "hydrogen": [{"nearest_O_Å": 0.994, "next_O_Å": 1.74, "between_those_O_Å": 2.73, "nearest_O's_metals": "Sb at 2.04 Å (6 O), In at 2.24 Å (6 O)", "Bader_charge_e": 0.61}]}, "end_over_the_start_eV": {"r²SCAN": 0.59, "HSE06": 0.58, "DD-PBE0": 0.59, "HISS": 0.63}, "barrier_eV": {"r²SCAN": 0.75, "HSE06": 0.73, "DD-PBE0": 0.73, "HISS": 0.76}, "barrier's_range_across_methods": {"eV": 0.03, "percent_of_their_mean": 5}, "zero-point_change_eV": 0.0, "rates": {"100 °C": {"prefactor_THz": 69.0, "log10_of_the_rate_per_second": {"r²SCAN": 3.7, "HSE06": 4.0, "DD-PBE0": 3.9, "HISS": 3.5}, "range_in_decades": 0.5, "H's_rate_over_D's": 1.2}, "250 °C": {"prefactor_THz": 84.0, "log10_of_the_rate_per_second": {"r²SCAN": 6.7, "HSE06": 6.9, "DD-PBE0": 6.8, "HISS": 6.6}, "range_in_decades": 0.3, "H's_rate_over_D's": 1.2}, "400 °C": {"prefactor_THz": 97.0, "log10_of_the_rate_per_second": {"r²SCAN": 8.3, "HSE06": 8.5, "DD-PBE0": 8.5, "HISS": 8.3}, "range_in_decades": 0.3, "H's_rate_over_D's": 1.2}}, "notes": ["At the saddle, relaxing in HSE06 led to another structure, with a move of 0.6 Å, so that has no value.", "At the end, relaxing in HSE06 led to another structure, with a move of 0.7 Å, so that has no value."]}, {"hop": "the proton moves to another O", "saddles_on_the_way": 1, "H_moves_Å": [1.47], "film's_change": {"furthest_move": "O by 0.34 Å"}, "saddle": {"its_unstable_mode_moves_most": "H", "hydrogen": [{"nearest_O_Å": 1.154, "next_O_Å": 1.36, "between_those_O_Å": 2.49, "nearest_O's_metals": "In at 2.14 Å (6 O), In at 2.18 Å (6 O), In at 2.41 Å (5 O)", "Bader_charge_e": 0.6}], "atoms_within_3.5_Å_of_the_moving_H_xyz": "H 0.00 0.00 0.00; O 0.85 0.44 0.65; O -1.17 -0.46 -0.50; In -2.05 1.12 0.52; O 0.26 1.43 -1.91; O 0.33 -1.89 1.68; In 2.16 -1.29 0.43; In 1.17 2.33 -0.30; In -1.65 -2.06 0.80; In 0.02 -0.18 2.83; O -2.06 -0.35 2.15; O -0.85 2.83 0.69; O 1.23 -2.55 -1.23", "imaginary_wavenumber_cm⁻¹": 690}, "end": {"hydrogen_is": "a hydroxyl", "hydrogen": [{"nearest_O_Å": 0.988, "next_O_Å": 2.08, "between_those_O_Å": 2.67, "nearest_O's_metals": "In at 2.16 Å (6 O), In at 2.24 Å (6 O), In at 2.55 Å (5 O)", "Bader_charge_e": 0.6}]}, "end_over_the_start_eV": {"r²SCAN": 0.71, "HSE06": 0.71, "DD-PBE0": 0.71, "HISS": 0.75, "HSE06, relaxed": 0.7}, "barrier_eV": {"r²SCAN": 0.94, "HSE06": 0.93, "DD-PBE0": 0.94, "HISS": 0.97, "HSE06, relaxed": 0.92}, "barrier's_range_across_methods": {"eV": 0.05, "percent_of_their_mean": 6}, "zero-point_change_eV": -0.09, "rates": {"100 °C": {"prefactor_THz": 160.0, "log10_of_the_rate_per_second": {"r²SCAN": 1.5, "HSE06": 1.6, "DD-PBE0": 1.5, "HISS": 1.0, "HSE06, relaxed": 1.8}, "range_in_decades": 0.7, "H's_rate_over_D's": 3.2}, "250 °C": {"prefactor_THz": 66.0, "log10_of_the_rate_per_second": {"r²SCAN": 4.8, "HSE06": 4.8, "DD-PBE0": 4.8, "HISS": 4.4, "HSE06, relaxed": 4.9}, "range_in_decades": 0.5, "H's_rate_over_D's": 2.3}, "400 °C": {"prefactor_THz": 43.0, "log10_of_the_rate_per_second": {"r²SCAN": 6.6, "HSE06": 6.7, "DD-PBE0": 6.6, "HISS": 6.3, "HSE06, relaxed": 6.7}, "range_in_decades": 0.4, "H's_rate_over_D's": 1.9}}}, {"hop": "the proton moves to another O", "saddles_on_the_way": 1, "H_moves_Å": [3.08], "film's_change": {"furthest_move": "In by 0.99 Å", "move_over_0.5_Å": "2 In, 3 O and 1 Sb", "bonds_broken": "3 In–O", "bonds_made": "3 In–O and 1 Sb–O"}, "saddle": {"its_unstable_mode_moves_most": "H", "hydrogen": [{"nearest_O_Å": 1.193, "next_O_Å": 1.24, "between_those_O_Å": 2.43, "nearest_O's_metals": "Sb at 1.97 Å (6 O), In at 2.32 Å (6 O), In at 2.51 Å (7 O)", "Bader_charge_e": 0.59}], "atoms_within_3.5_Å_of_the_moving_H_xyz": "H 0.00 0.00 0.00; O -0.22 0.68 -0.95; O 0.07 -0.63 1.07; In -2.11 -0.24 0.42; Sb 1.69 1.11 -1.16; O 2.04 -0.85 -1.06; O 1.71 1.70 0.71; In 0.22 1.15 2.27; In 1.01 -2.42 0.09; O -1.74 1.55 1.51; O -1.82 -2.10 -0.56; In -1.65 1.03 -2.75; O -3.09 0.28 -1.43", "imaginary_wavenumber_cm⁻¹": 804}, "end": {"hydrogen_is": "a hydroxyl", "hydrogen": [{"nearest_O_Å": 0.977, "next_O_Å": 2.07, "between_those_O_Å": 2.79, "nearest_O's_metals": "Sb at 2.05 Å (6 O), In at 2.38 Å (6 O), In at 2.43 Å (7 O)", "Bader_charge_e": 0.59}]}, "end_over_the_start_eV": {"r²SCAN": 0.86, "HSE06": 0.95, "DD-PBE0": 0.95, "HISS": 1.12, "HSE06, relaxed": 0.95}, "barrier_eV": {"r²SCAN": 1.35, "HSE06": 1.41, "DD-PBE0": 1.42, "HISS": 1.6, "HSE06, relaxed": 1.41}, "barrier's_range_across_methods": {"eV": 0.25, "percent_of_their_mean": 17}, "zero-point_change_eV": -0.13, "rates": {"100 °C": {"prefactor_THz": 1900.0, "log10_of_the_rate_per_second": {"r²SCAN": -2.9, "HSE06": -3.8, "DD-PBE0": -4.0, "HISS": -6.3, "HSE06, relaxed": -3.8}, "range_in_decades": 3.4, "H's_rate_over_D's": 3.6}, "250 °C": {"prefactor_THz": 640.0, "log10_of_the_rate_per_second": {"r²SCAN": 1.8, "HSE06": 1.2, "DD-PBE0": 1.1, "HISS": -0.6, "HSE06, relaxed": 1.2}, "range_in_decades": 2.4, "H's_rate_over_D's": 2.5}, "400 °C": {"prefactor_THz": 370.0, "log10_of_the_rate_per_second": {"r²SCAN": 4.5, "HSE06": 4.0, "DD-PBE0": 3.9, "HISS": 2.6, "HSE06, relaxed": 4.0}, "range_in_decades": 1.9, "H's_rate_over_D's": 2.0}}}]}, {"charge": "−1", "start": {"hydrogen_is": "H on metal", "hydrogen": [{"nearest_O_Å": 2.447, "its_metals": "In at 1.84 Å (5 O), In at 1.90 Å (5 O)", "Bader_charge_e": -0.42}]}, "search": "22 relaxations at neighbouring places, 6 NEBs and 10 saddles", "ionising": "It can give electrons to the conduction band, as it becomes a hydroxyl. In r²SCAN the lowest such way found has its top 0.61 eV over the start. That is only an upper bound, and has no rate, since the band lies well over its true edge at this k-point. That way is lower than any hop that was found at this charge, so in r²SCAN it would probably ionise first.", "hops": [{"hop": "H moves among the metals", "saddles_on_the_way": 1, "H_moves_Å": [4.62], "film's_change": {"furthest_move": "O by 0.40 Å", "bonds_made": "2 In–O"}, "saddle": {"its_unstable_mode_moves_most": "H", "hydrogen": [{"nearest_O_Å": 2.16, "its_metals": "In at 1.73 Å (5 O)", "Bader_charge_e": -0.28}], "atoms_within_3.5_Å_of_the_moving_H_xyz": "H 0.00 0.00 0.00; In -0.30 1.24 -1.17; O 2.10 -0.50 -0.10; O -1.34 1.36 1.26; O -0.30 -2.47 -0.08; In -1.00 -0.36 2.42; O -1.20 -0.35 -2.47; O 1.06 -0.77 2.45; O 1.38 1.06 -2.50; In 1.84 -2.45 -0.62; Sb -1.27 -2.23 -1.88; O -2.28 2.22 -1.06", "imaginary_wavenumber_cm⁻¹": 74}, "end": {"hydrogen_is": "H on metal", "hydrogen": [{"nearest_O_Å": 2.37, "its_metals": "In at 1.85 Å (5 O), In at 1.88 Å (5 O)", "Bader_charge_e": -0.46}]}, "end_over_the_start_eV": {"r²SCAN": 0.05, "HSE06": 0.07, "DD-PBE0": 0.07, "HISS": 0.08, "HSE06, relaxed": 0.08}, "barrier_eV": {"r²SCAN": 0.9, "HSE06": 0.87, "DD-PBE0": 0.87, "HISS": 0.92, "HSE06, relaxed": 0.85}, "barrier's_range_across_methods": {"eV": 0.06, "percent_of_their_mean": 7}, "zero-point_change_eV": -0.02, "rates": {"100 °C": {"prefactor_THz": 7.2, "log10_of_the_rate_per_second": {"HSE06": 1.2, "DD-PBE0": 1.1, "HISS": 0.5, "HSE06, relaxed": 1.3}, "range_in_decades": 0.9, "H's_rate_over_D's": 1.2}, "250 °C": {"prefactor_THz": 6.9, "log10_of_the_rate_per_second": {"HSE06": 4.5, "DD-PBE0": 4.4, "HISS": 4.0, "HSE06, relaxed": 4.6}, "range_in_decades": 0.6, "H's_rate_over_D's": 1.1}, "400 °C": {"prefactor_THz": 6.7, "log10_of_the_rate_per_second": {"HSE06": 6.3, "DD-PBE0": 6.3, "HISS": 6.0, "HSE06, relaxed": 6.4}, "range_in_decades": 0.5, "H's_rate_over_D's": 1.1}}, "notes": ["At the saddle, in r²SCAN, the highest filled level lies over the conduction edge or within 0.3 eV of it, so in a larger cell the band may take its electrons."]}, {"hop": "from H on metal to a hydroxyl", "saddles_on_the_way": 1, "H_moves_Å": [1.25], "film's_change": {"furthest_move": "O by 0.90 Å", "move_over_0.5_Å": "1 O"}, "saddle": {"its_unstable_mode_moves_most": "O", "hydrogen": [{"nearest_O_Å": 1.476, "its_metals": "In at 2.17 Å (5 O), In at 2.17 Å (6 O)", "Bader_charge_e": -0.06}], "moving_O's_metals": "In at 2.15 Å (5 O), Sb at 2.19 Å (5 O), In at 2.25 Å (6 O), In at 2.59 Å (6 O)", "atoms_within_3.5_Å_of_the_moving_O_xyz": "O 0.00 0.00 0.00; H 1.43 0.38 -0.04; In -0.11 -1.57 1.47; Sb -2.09 0.50 -0.41; In 0.81 0.07 -2.10; In -0.15 1.69 1.96; O -1.24 0.94 -2.10; O -2.20 0.98 1.54; O 0.22 -0.13 3.01; O -0.44 3.08 0.40; O 1.96 -2.02 1.45; O 1.92 1.70 1.90; O -2.10 -2.05 1.29; O 2.74 -1.50 -1.23; O 1.26 2.23 -2.37", "imaginary_wavenumber_cm⁻¹": 1212}, "end": {"hydrogen_is": "a hydroxyl", "hydrogen": [{"nearest_O_Å": 1.006, "next_O_Å": 1.59, "between_those_O_Å": 2.54, "nearest_O's_metals": "In at 2.14 Å (6 O), In at 2.14 Å (5 O)", "Bader_charge_e": 0.61}], "trapped_electrons": {"of_the_highest_filled_level": "Sb with 4 O has 26% (and gains 0.92 e)"}}, "end_over_the_start_eV": {"r²SCAN": -1.0, "HSE06": -1.09, "DD-PBE0": -1.09, "HISS": -0.98, "HSE06, relaxed": -1.08}, "barrier_eV": {"r²SCAN": 1.17, "HSE06": 1.45, "DD-PBE0": 1.49, "HISS": 1.97, "HSE06, relaxed": 1.43}, "barrier's_range_across_methods": {"eV": 0.8, "percent_of_their_mean": 53}, "zero-point_change_eV": -0.15, "rates": {"100 °C": {"prefactor_THz": 3300.0, "log10_of_the_rate_per_second": {"HSE06": -4.0, "DD-PBE0": -4.6, "HISS": -11.1}, "range_in_decades": 7.1, "H's_rate_over_D's": 3.8}, "250 °C": {"prefactor_THz": 750.0, "log10_of_the_rate_per_second": {"HSE06": 0.9, "DD-PBE0": 0.5, "HISS": -4.1}, "range_in_decades": 5.0, "H's_rate_over_D's": 2.2}, "400 °C": {"prefactor_THz": 410.0, "log10_of_the_rate_per_second": {"HSE06": 3.8, "DD-PBE0": 3.5, "HISS": -0.1}, "range_in_decades": 3.9, "H's_rate_over_D's": 1.8}}, "notes": ["At the saddle, in r²SCAN and relaxed HSE06, the highest filled level lies over the conduction edge or within 0.3 eV of it, so in a larger cell the band may take its electrons.", "At the saddle, in HISS, two electrons are unpaired, though the structure was found without spin.", "At the end, in r²SCAN, the highest filled level lies over the conduction edge or within 0.3 eV of it, so in a larger cell the band may take its electrons."]}]}], "note_on_the_runs": "A run of rough relaxations has up to four, with the time of all and the steps of the longest.", "run_times": ["rough r²SCAN relaxations of a search, in our DFT code, 11 runs (161 atoms): 160 to 1,709 s each on 4 vCPUs (AMD EPYC, Intel Xeon).", "rough r²SCAN bands, with their saddles and descents, in our DFT code, 37 runs (161 atoms): 194 to 5,999 s each on 4 vCPUs (AMD EPYC, Intel Xeon).", "r²SCAN saddle search and single point, in our DFT code, 6 runs (161 atoms): 253 to 967 s each on 8 vCPUs (Intel Xeon).", "single points in HSE06, DD-PBE0, HISS, with the search for lower states, in our DFT code, 8 runs (161 atoms): 634 to 2,089 s each on 16 vCPUs (AMD EPYC, Intel Xeon).", "HSE06 saddle search and single point, in our DFT code, 5 runs (161 atoms): 765 to 3,881 s each on 16 vCPUs (AMD EPYC, Intel Xeon).", "r²SCAN relaxation and single point, in our DFT code, 5 runs (161 atoms): 223 to 502 s each on 8 vCPUs (AMD EPYC, Intel Xeon).", "HSE06 relaxation and single point, in our DFT code, 5 runs (161 atoms): 407 to 959 s each on 16 vCPUs (AMD EPYC, Intel Xeon).", "the whole cell's rough r²SCAN force constants, by finite differences, in our DFT code, 7 runs (161 atoms): 178 to 301 s each on one H100.", "single points in HSE06, DD-PBE0, HISS, with the search for lower states, in our DFT code, 2 runs (161 atoms): 1,259 to 15,599 s each on 32 vCPUs (AMD EPYC, Intel Xeon)."]}